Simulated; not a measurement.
{"formula": "Sc2FeC2", "space_group": "Pnma", "property": "plasma frequency and Fermi velocity", "method": {"name": "r²SCAN", "program": "The DFT code and BoltzTraP2 26.3.1", "known_error": "In our tests on 28 metals, its plasma frequencies missed the measured ones by 13% in the median and were mostly too high, most of all in the magnets Fe and FeSn, at 1.7 and 2.6 times the measured."}, "notes": ["BoltzTraP2 interpolated the bands from 150 irreducible k-points. The sums over the Fermi surface are at 300 K, without spin–orbit coupling. The plasma frequency is Drude's, unscreened. All electrons are taken to have one mean free path λ, which isn't calculated. Correlations that make electrons heavier are left out.", "These are the figures of the magnetic order that is given, and can change much with that order.", "The remaining notes are on the crystal's structure and ground state.", "r²SCAN puts the magnetic metals Cr, Fe and Co too low in energy beside many of their compounds, so one that has been made can seem unstable, most of all where that element is among its competing phases.", "r²SCAN can give a metal moments that are too large, or that the real one lacks, and can choose the wrong order."], "caution": "The crystal's structure or ground state is in some doubt; see the notes after the results.", "structure": {"cell": {"a": 6.067, "b": 4.687, "c": 9.078}, "sites": [["Sc", "4c", 0.0332, 0.25, 0.2161], ["Sc", "4c", 0.1684, 0.25, 0.5601], ["Fe", "4c", 0.2203, 0.25, 0.8643], ["C", "4c", 0.3216, 0.25, 0.0543], ["C", "4c", 0.4515, 0.25, 0.7352]], "relaxed_in": "r²SCAN", "starting_structure": "a calculated one from the Alexandria database"}, "values": {"plasma_frequency_eV": 2.09, "rms_fermi_velocity_1e5_m_per_s": 2.57, "resistivity_times_mean_free_path_1e-16_ohm_m2": 31.6, "lowest_plasma_frequency_eV": 1.61, "highest_plasma_frequency_eV": 2.64, "resistivity_times_mean_free_path_along_best_axis_1e-16_ohm_m2": 21.5, "resistivity_times_mean_free_path_along_worst_axis_1e-16_ohm_m2": 48.6, "spin_polarisation_of_current_percent": 2}, "ground_state": {"method": "r²SCAN", "program": "dft", "energy_above_hull_meV_per_atom": 70, "magnetic_order": "ferrimagnetic"}, "notes_on_the_results": {"notes": ["The plasma frequency is 2.64 eV along b, 1.89 along a and 1.61 along c, with a root mean square of 2.09.", "The resistivity times λ is 21.5 × 10⁻¹⁶ Ω m² along b, 35.8 along a and 48.6 along c, with a harmonic mean of 31.6.", "The mean plasma frequency is 1.49 eV for the majority spin and 1.46 eV for the minority spin, which add in squares. In these sums the two spins have 0.16 and 0.16 states per eV and atom, with root-mean-square velocities of 2.59 and 2.56 × 10⁵ m/s. With one relaxation time, the current's spin polarisation is 2%, in favour of the majority spin.", "The remaining notes are on the crystal's structure and ground state.", "In its magnetic order, a distortion shifts atoms by up to 0.03 Å, which is averaged out in the structure that is given."]}, "run_times": {"this_property": ["r²SCAN single point with band energies, 3 runs (20 atoms, 336 k-points, spin-polarised): from 33 s (bands at 64 k-points) to 91 s (bands at 320 k-points) on 16 vCPUs (AMD EPYC), summing to 3.5 min.", "BoltzTraP2, band interpolation and Boltzmann transport, 2 runs (20 atoms, 17 bands): 3 s (64 irreducible k-points) and 4 s (150 irreducible k-points) on 4 vCPUs (AMD EPYC).", "Together these used 56 vCPU-minutes."]}}